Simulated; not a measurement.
{"formula": "Eu3Fe5O12", "space_group": "Ia-3d", "property": "the elastic constants, and the bulk, shear and Young's moduli", "method": {"name": "small strains, starting from the crystal as relaxed in r²SCAN", "program": "our DFT code", "run_in": "r²SCAN", "as_run": ["Our DFT code strained the relaxed crystal, in r²SCAN."], "in_general": "The cell is strained slightly along each independent direction, its atoms are relaxed, and the elastic constants are read from the stresses, in the ground state's own method and magnetic order. The moduli are Hill's means for a dense polycrystal at 0 K. They say how a perfect crystal gives at first, and nothing of when it yields or breaks. Our DFT code, VASP or ABINIT gives the forces and stresses, and our own scripts fit the constants to them. Outside our DFT code they also relax the atoms, and they correct VASP's stress for its cutoff."}, "notes": ["Our DFT code strained the relaxed crystal, in r²SCAN."], "structure": {"cell": {"a": 12.479}, "sites": [["Eu", "24c", 0.125, 0, 0.25], ["Fe", "16a", 0, 0, 0], ["Fe", "24d", 0.375, 0, 0.25], ["O", "96h", 0.0285, 0.0538, 0.6492]], "relaxed_in": "r²SCAN", "starting_structure": "a measured one from the Crystallography Open Database"}, "values": {"bulk_modulus_in_GPa": 152, "shear_modulus_in_GPa": 72, "Young's_modulus_in_GPa": 185}, "notes_on_the_results": {"notes": ["Elastic constants in GPa (atoms relaxed under strains of about 1%): C₁₁ = 254, C₁₂ = 102, C₄₄ = 68.5.", "A polycrystal, by Hill's mean: bulk modulus 152 GPa, shear modulus 71.5 GPa, Young's modulus 185 GPa, Poisson's ratio 0.30."]}, "run_times": {"this_calculation": ["Our DFT code, r²SCAN relaxation in a fixed cell for the elastic constants, 2 runs (80 atoms, 7×7×7 k-mesh, spin-polarised): 91 min (5 steps) and 2.1 h (6 steps) on 32 vCPUs (AMD EPYC).", "Our DFT code, r²SCAN relaxation in a fixed cell for the elastic constants (80 atoms, 7×7×7 k-mesh, spin-polarised, 3 steps): 14 min on 16 vCPUs (AMD EPYC).", "Together these used 121 vCPU-hours."]}}